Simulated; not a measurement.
{"step": "AlH(CH3)2* + CuCl* → AlH(CH3)2Cl* + Cu*", "face": "θ-CuAl₂(101)", "about": "Part of a network of reactions for the thermal atomic layer deposition of CuAl2 on itself. The slab was cut from the crystal at rev-vdW-DF2's lattice (a = 6.044, c = 4.870 Å), and is 6.3 Å thick, with its lowest 42% of atoms held and Al and Cu outermost. In rev-vdW-DF2 its surface energy is 20% above that of the lowest face that was tried, (001), at chemical potentials midway between those of the film's equilibria with its two neighbouring solids. In rev-vdW-DF2's tests of this slab with Cl, CO and an adatom, a finer k-mesh than the energies' moved an energy of adsorption by up to 0.03 eV (2.5%), a wider cell (where the site was the same) by 0.01 eV (1.1%), and more held layers by 0.11 eV (10.4%), where the percentages are of those energies' mean size. By rev-vdW-DF2's static energies this ending would take up more Al even at the film's Al-poor limit, so a lone fragment here binds to a face that would probably be partly covered. The film is taken to be this form of the crystal, though it may grow in another, or be amorphous.", "method": "Plane-wave PAW DFT in our DFT code. rev-vdW-DF2 made the structures and vibrations, from starts that learned potentials proposed, and r²SCAN+rVV10, optB88-vdW and RPBE are single points on those structures. optB88-vdW is close kin to rev-vdW-DF2, so their agreement shows little, and RPBE has no dispersion, so it binds large fragments too weakly. A star marks what is adsorbed. Each fragment is alone in its cell on a clean face, where a film that grows is crowded and rough. Energies are electronic, with no zero-point energy unless they say so. The slab is Al48Cu24, with its lowest 30 atoms held, in a cell of 1.41 nm² by 25 Å, with a dipole correction. Its k-mesh is 2×2 shifted for structures and 3×3 shifted for energies, which are extrapolated from a Gaussian smearing of 0.2 eV. Each energy had a search for lower electronic states. rev-vdW-DF2's also tested for a magnet, and the other methods have spin only where it found one. Wavenumbers are with the slab held still, so by the reduced mass the stretch of a bond to one of its atoms is too low, by up to about half where that atom is much the lighter. Reactants and products are each at their lowest found, and apart, from runs that aren't among those timed here. For a metal complex that any cycle doses, a whole silane, H2, O2, O3 and N2O, that is only among the forms in which it lands from the gas. Atoms count as bonded within 1.22 times the sum of their covalent radii plus 0.1 Å, and hollows of different stacking aren't told apart.", "search": "The learned potential PET-MAD began 18 scans and 40 guesses with the bonds half made, and refined the lowest, which it also tried at 24 other places. Another learned potential climbed from 32 copies of the lowest tops. DFT tried 1 of the lowest paths, and a lower one may exist. Moves between sites and conformers are taken to be faster than the step. One calculator jumped between all these structures, which is the likely cause of any warning on its trajectory's energy.", "known_errors": ["Against 15 barriers of small molecules on Ru, Rh, Ir and NiAl, derived from measurements (three are those of functionals that match molecular beams, one of them RPBE), the mean absolute error was 0.41 eV (46% of the mean size) in rev-vdW-DF2, 0.50 (55%) in r²SCAN+rVV10, 0.35 (39%) in optB88-vdW and 0.16 (18%) in RPBE. On average rev-vdW-DF2 put the 7 from the gas 0.56 eV (77%) too low, the 5 splittings on the surface 0.29 eV (31%) too low and the 3 recombinations 0.28 eV (22%) too high. In rev-vdW-DF2, 29 differences between them of over 0.2 eV (0.87 on average) were 58% off, and 86% had the right sign. So rev-vdW-DF2 missed our pass mark (0.2 eV and 25%, with differences under 50% off and 85% right in sign). RPBE met it. Trends between faces are barely tested. No measured case had a halogen, a precursor or a large ligand, or was on Mo or a silicide.", "In all 26 whole reactions that were checked against tabulated enthalpies (of metal halides, carbonyls and RuO₄), all four methods put the way from the gaseous precursor to the film too far uphill, by a mean 1.6 to 1.9 eV a molecule (47% to 57% of the mean size). Their spread doesn't show this error, and how it's shared among the steps is unknown.", "A random 162 steps were searched again on PET-MAD alone, about three times as hard and from another seed. In rev-vdW-DF2 its top was over 0.1 eV lower (about 14% of a typical barrier) in 24, and that much higher in 11. Only 10 of the lower ones were converged saddles that lead to the products, and those were at most 0.5 eV lower.", "As a test of the program alone, VASP made r²SCAN+rVV10 single points on the same structures for 1099 steps of smaller fragments without spin. Its barriers differed from our DFT code's by a mean 0.004 eV (0.6% of their mean size), and by at most 0.03."], "outcome": "The top is a saddle that was converged on DFT's forces, with a negative curvature along its mode. DFT relaxations from its two sides gave the structures before and after it. Those could stop at 0.05 eV/Å, so either may be a shelf and no true minimum.", "top_above_the_reactants_eV": {"rev-vdW-DF2": 0.18, "r²SCAN+rVV10": 0.26, "optB88-vdW": 0.13, "RPBE": 0.25, "range": "0.13 eV, 63% of their mean size (0.13 eV without RPBE)"}, "reaction_energy_eV": {"rev-vdW-DF2": -0.2, "r²SCAN+rVV10": -0.25, "optB88-vdW": -0.19, "RPBE": -0.21, "range": "0.06 eV, 28% of their mean size (0.06 eV without RPBE)", "signs": "agree"}, "rates": {"about": "By transition-state theory, at kT/h over the highest in free energy of the top and the two sides, with no tunnelling, diffusion or count of equivalent paths. Where two fragments meet, a constant is per site, and is to be multiplied by both coverages. The adsorbate's atoms vibrate harmonically on a rigid slab, with imaginary modes and those under 50 cm⁻¹ raised to that, which understates the entropy of what is loosely bound.", "°C": [200, 300, 400], "forward": {"rev-vdW-DF2_zero_point_change_to_the_top_eV": 0.0, "rev-vdW-DF2_prefactor_over_the_top_at_300_°C_per_s": "1.6e+12", "log10_rate_constant_per_s": {"rev-vdW-DF2": [10.3, 10.7, 10.9], "r²SCAN+rVV10": [9.5, 10.0, 10.3], "optB88-vdW": [10.8, 11.0, 11.2], "RPBE": [9.5, 10.0, 10.3], "range": [1.3, 1.0, 0.9], "range_without_RPBE": [1.3, 1.0, 0.9]}}, "backward": {"rev-vdW-DF2_zero_point_change_to_the_top_eV": 0.0, "rev-vdW-DF2_prefactor_over_the_top_at_300_°C_per_s": "3.3e+12", "log10_rate_constant_per_s": {"rev-vdW-DF2": [8.5, 9.2, 9.7], "r²SCAN+rVV10": [7.1, 8.1, 8.8], "optB88-vdW": [9.1, 9.7, 10.1], "RPBE": [7.6, 8.4, 9.1], "range": [2.0, 1.6, 1.3], "range_without_RPBE": [2.0, 1.6, 1.3]}}}, "in_rev-vdW-DF2": {"apart": {"AlH(CH3)2*": "Al to 1 Al and 1 Cu; H to 1 Al", "CuCl*": "Cu to 5 Al and 1 Cu; Cl to 1 Al", "AlH(CH3)2Cl*": "Al to 1 Al and 1 Cu; Cl to 1 Al; H to 1 Al and 1 Cu", "Cu*": "Cu to 5 Al and 1 Cu"}, "along_the_path": {"before": {"eV_against_the_top_on_the_structures_mesh": -0.17, "parting_Cu11–Cl12_Å": 2.33, "forming_Al1–Cl12_Å": 3.36, "bonded": "Al to 1 Al and 1 Cu; H to 1 Al; Cu to 5 Al and 1 Cu; Cl to 1 Al"}, "top": {"eV_against_the_top_on_the_structures_mesh": 0.0, "parting_Cu11–Cl12_Å": 3.1, "forming_Al1–Cl12_Å": 2.95, "bonded": "Al to 1 Al and 1 Cu; H to 1 Al; Cu to 5 Al and 1 Cu; Cl to 1 Al"}, "after": {"eV_against_the_top_on_the_structures_mesh": -0.55, "parting_Cu11–Cl12_Å": 4.24, "forming_Al1–Cl12_Å": 2.45, "bonded": "Al to 1 Al and 1 Cu; H to 1 Al and 1 Cu; Cu to 5 Al and 2 Cu; Cl to 1 Al"}}, "at_the_top": {"bonds_to_the_slab_Å": {"Al1–Cu(s)": [2.56], "Al1–Al(s)": [2.76], "H10–Al(s)": [1.67], "Cu11–Al(s)": [2.36, 2.57, 2.57, 2.58, 2.61], "Cu11–Cu(s)": [2.55], "Cl12–Al(s)": [2.23]}, "own_bonds_Å": {"Al1–C2": 1.98, "Al1–C6": 1.97, "Al1–H10": 1.98}, "bader_charge_e": -1.87, "bader_charges_e": {"Al1": 2.1, "C2": -0.71, "C6": -0.7, "Cu11": -0.96, "Cl12": -0.8}, "work_function_eV": {"clean": 4.6, "with_it": 4.79}, "d_band_centre_of_the_bonded_atoms_when_clean_eV": -3.3, "largest_move_of_a_slab_atom_Å": 0.24, "wavenumbers_cm-1": "45i 53 59 69 79 100 104 105 123 125 136 153 166 212 260 532 535 595 645 651 663 688 756 1165 1172 1391 1397 1397 1401 1537 2922 2922 2988 2994 3009 3012", "structure_Å": "Al1 0.00 0.00 2.05; C2 1.49 1.00 2.88; H3 1.56 0.71 3.94; H4 1.35 2.09 2.84; H5 2.46 0.76 2.42; C6 -1.37 -1.08 2.97; H7 -1.17 -1.10 4.06; H8 -2.38 -0.66 2.83; H9 -1.38 -2.12 2.62; H10 1.16 -1.52 1.50; Cu11 -0.12 4.00 0.20; Cl12 -1.71 2.38 2.31; Cu(s) -0.65 0.43 -0.40; Al(s) 0.97 -1.37 -0.14; Al(s) 0.36 4.49 -2.06; Al(s) -1.73 5.84 -0.58; Al(s) 1.34 1.99 -0.62; Cu(s) 2.37 4.30 -0.25; Al(s) 0.96 6.33 0.07; Al(s) -2.19 2.47 0.13"}}, "notes": ["Past the top further bonds part, to give Al(CH3)2Cl* + Cu* + H*, so the path doesn't end at the equation's products, and any backward rate follows only from detailed balance."], "notes_on_the_results": {"doubts": ["AlH(CH3)2Cl* is 0.10 eV higher in rev-vdW-DF2 in the lowest pose found with no bond past the usual limit."]}, "run_times": ["a search for a fragment's poses with the learned potential PET-MAD (82 atoms): 852 s on 16 vCPUs (Intel Xeon).", "a search for a step's saddles with the learned potential PET-MAD (84 atoms): 2,045 s on 16 vCPUs (AMD EPYC).", "rev-vdW-DF2 search for a saddle and its ends in our DFT code, with the learned potential PET-MAD choosing the steps (84 atoms): 423 s on 16 vCPUs (AMD EPYC).", "rev-vdW-DF2 relaxation of a slab in our DFT code (72 atoms): 53 s on 16 vCPUs (Intel Xeon).", "rev-vdW-DF2 single point on a slab in our DFT code, with a search for lower electronic states, 3 runs (72 to 84 atoms): 18 to 295 s each on 16 vCPUs (AMD EPYC, Intel Xeon).", "r²SCAN+rVV10 single point on a slab in our DFT code, with a search for lower electronic states, 2 runs (72 to 84 atoms): 149 to 322 s each on 16 vCPUs (AMD EPYC, Intel Xeon).", "optB88-vdW single point on a slab in our DFT code, with a search for lower electronic states, 2 runs (72 to 84 atoms): 32 to 56 s each on 16 vCPUs (AMD EPYC, Intel Xeon).", "RPBE single point on a slab in our DFT code, with a search for lower electronic states, 2 runs (72 to 84 atoms): 27 to 74 s each on 16 vCPUs (AMD EPYC, Intel Xeon).", "searches for saddles and their ends with a learned potential, and not DFT (84 atoms): 26 s on one shared H100.", "rev-vdW-DF2 force constants of an adsorbate by finite differences in our DFT code, 2 runs (84 atoms): 440 to 566 s each on 16 vCPUs (AMD EPYC)."]}